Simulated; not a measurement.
{"formula": "Ba3Ti3O6(BO3)2", "space_group": "P-62m", "property": "orbital make-up of the electronic states", "method": {"name": "r²SCAN, with Löwdin's projections of the states", "program": "our DFT code", "known_error": "In our tests on 61 crystals, our DFT code and VASP agreed within 0.05 eV on a centre and 1 point on a share nine times in ten, but another choice of orbitals often changes a share by 10 to 60% of itself, and typically moves a centre by 0.1 eV, or by 0.3 for an early metal's d and 0.7 for a metal's p."}, "notes": ["Our DFT code projects the states on free atoms' orbitals, made orthogonal by Löwdin's method, and our own script averages over energy, so counts and shares are approximate.", "A shell's centre is the mean energy of the middle 80% of its filled states, over all its element's atoms, and its marks are the means around their 10% and 90% points. Its count includes its share of the bonds, so a formally empty shell has one too.", "What a shell has below the lowest energy that is counted, as in the 2s bands of N, O and F, is left out, so its count can be short.", "Energies are from the valence-band top, and states are counted down to −12 eV, or −17 for Ba 5p. A shell may have gaps between its marks, so its centre is a mean and needn't be a level. Weight in a distant band can pull a mark far out, and the centre too.", "The shares of the highest filled and the lowest empty state are means over any states that are degenerate with them. Those within 0.3 eV can differ, since a flatter band nearby can outweigh that state.", "The rest of the states lies in shells that aren't named, such as most elements' outer s, or in no orbital, as between the atoms. Most metals' empty p shells aren't projected on, so their neighbours' counts and shares take in part of that weight.", "The empty d shell of Ba is projected on for the shares, and not for the counts.", "The d shell of Ba is wide enough to take in part of the neighbours' states, so its weight in the filled states can be too high.", "These states are calculated without spin–orbit coupling, which would split Ba 5p.", "The remaining notes are on the crystal's structure and ground state.", "The gap in r²SCAN is typically 20 to 30% too narrow, by our tests."], "structure": {"cell": {"a": 8.8, "c": 3.814}, "sites": [["Ba", "3f", 0.4041, 0, 0], ["Ti", "3g", 0.7657, 0, 0.5], ["B", "2d", "1/3", "2/3", 0.5], ["O", "3f", 0.7363, 0, 0], ["O", "3g", 0.1855, 0, 0.5], ["O", "6k", 0.1858, 0.6813, 0.5]], "relaxed_in": "r²SCAN", "starting_structure": "a measured one from the Crystallography Open Database"}, "values": {"filled_shells": {"Ba 5p": {"electrons_per_atom": 5.9, "centre_eV": -10.8, "lower_mark_eV": -11.1, "upper_mark_eV": -9.6}, "Ti 3d": {"electrons_per_atom": 2.0, "centre_eV": -3.17, "lower_mark_eV": -5.2, "upper_mark_eV": -1.4}, "B 2p": {"electrons_per_atom": 1.1, "centre_eV": -4.66, "lower_mark_eV": -6.5, "upper_mark_eV": -2.9}, "O 2p": {"electrons_per_atom": 5.0, "centre_eV": -2.47, "lower_mark_eV": -5.5, "upper_mark_eV": -0.6}}, "shares_within_0.3_eV_of_the_valence_band_top_percent": {"O 2p": 96, "Ba 5d": 1, "Ti 3d": 1, "the rest": 1}, "shares_within_0.3_eV_of_the_conduction_band_bottom_percent": {"Ti 3d": 93, "O 2p": 4, "B 2p": 1, "Ba 5d": 1, "the rest": 1}, "shares_of_the_highest_filled_state_percent": {"O 2p": 97, "Ti 3d": 1, "the rest": 1}, "shares_of_the_lowest_empty_state_percent": {"Ti 3d": 97, "B 2p": 2}}, "ground_state": {"method": "r²SCAN", "program": "our DFT code", "energy_above_hull_meV_per_atom": 14, "magnetic_order": "none"}, "notes_on_the_results": {"notes": ["The highest energy at which Ba 5p holds most of the states is −10.46 eV, and the next band begins 3.70 eV above that."]}, "run_times": {"this_property": ["Our DFT code, r²SCAN single point with density of states, 2 runs (20 atoms, 112 k-points, 960-point k-mesh for the density of states): 31 to 32 s each on 16 vCPUs (AMD EPYC).", "Of these, the runs added for the analysis of the shells (methods run: r²SCAN) used 8.5 vCPU-minutes.", "Of these, the runs added for the analysis of the band edges (methods run: r²SCAN) used 8.3 vCPU-minutes.", "A calculation may also rest on runs that weren't added for it."]}}